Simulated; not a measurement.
{"what": "Modifying a surface, as before an etch: OH replaced by Br, on hydroxylated monoclinic ZrO₂(-111), with 4.5 bridging OH per nm²", "coverage": "1 exchange in the cell, which is 0.8 per nm², or 1/3 for each (1×1) cell of the unreconstructed face", "series": "The coverage changes, through 1, 2, 4 and 6 in the cell.", "method": "Plane-wave PAW DFT in our DFT code, with a smooth cutoff centred on 570 eV, a Γ-centred 2×2 mesh, a dipole correction, and Gaussian smearing of 0.02 eV, extrapolated to zero. Slabs and gases were relaxed in r²SCAN+rVV10. RPBE, rev-vdW-DF2 and HSE06 are single points on the r²SCAN+rVV10 structures and lattice, and of those only rev-vdW-DF2 has dispersion. The cell keeps the untreated lattice, so a modified layer can be strained. Energies have no zero-point, thermal or spin–orbit terms, and none is a barrier. Each slab's energy had a search for lower electronic states, spin-polarised ones included (a lighter one in HSE06). Each gas is the lowest of a few shapes, in each functional's own lowest spin, which needn't be the measured ground state.", "starting_surface": "Zr₃₆H₁₂O₇₈, over 133.1 Å². The slab was cut from the bulk crystal, with 3 trilayers, of which the lowest is held. Water was split on it, at places that were sought with the learned potential PET-MAD and ranked in r²SCAN+rVV10. Its back has the same ending, which is held too. Every OH bridges two Zr, whereas half of those on the like face of HfO₂ are terminal, so the two differ in their sites as well as their cation.", "search": "Basin hopping with short anneals, on the learned potentials PET-MAD-XS and PET-MAD-S (1.6), which have no spin, tried 4,910 structures, with the added atoms on the surface, in its bonds and beneath it. The lowest structures on like materials and with other added elements were also tried here, first on a learned potential. The surface's own atoms could move, but none was added or lost beyond the exchange, which fixes only the net composition. A structure didn't count if a molecule had come off (but for a hydride that hydrogen bonds hold), if two like added atoms had bonded, if one lay among the held atoms, or if it stood over 6 Å above the starting top. DFT calculated 16 of them and relaxed 16, with PET-MAD-S choosing the optimiser's steps. The lowest in this cell needn't be the real surface's form, nor one that it can reach.", "known_errors": "This surface's values haven't been checked against measurements. On elemental metals, r²SCAN+rVV10 overbound 14 measured adatoms by a mean 12% of their bonds (0.41 eV), and RPBE erred by 5%. Against nine measured enthalpies of reactions among main-group gases, the bare electronic energies were off by a mean 2% (0.16 eV) in r²SCAN+rVV10, 8% in RPBE, 5% in rev-vdW-DF2 and 2% in HSE06. Against four of tungsten's fluorides, which also lack spin–orbit coupling, r²SCAN+rVV10 overbound by a mean 7% (0.9 eV). Removal energies haven't been checked against measurements, and aren't etch rates. They can jump by several eV between coverages, with how well the hole heals. Of about 1,600 whose remaining atoms another calculation also reached, a fifth were over 10% lower with the rest in its lowest known form. RPBE's removal energies can be far below the others'. In one test each on Si, TiN and HfO₂, relaxing the slabs in RPBE at its own volume raised them by 1, 5 and 19% (up to 0.65 eV), which closed under a fifth of that difference. A second search, twice as hard and from another seed, ended over 0.05 eV a cell above or below the first in 3 of 78 plain overlayers, and in 33 of 76 rebuilt layers. Those 33 differed by a median 3% of the mean reaction energy (0.04 eV), and four by over 10%. On the same structures and one k-point, VASP differed from our DFT code by a mean 0.7% in both 173 reaction energies (0.01 eV) and 100 removal energies (0.03 eV).", "lowest_structure_in_r²SCAN+rVV10": "The added atoms lie on the surface, and break none of its back bonds.", "reaction_energies_eV (negative is downhill)": [{"reaction": "OH(surface) + HBr(g) → Br(surface) + H₂O(g)", "mean_from_the_starting_surface": {"r²SCAN+rVV10": -0.75, "RPBE": -0.62, "rev-vdW-DF2": -0.66, "HSE06": -0.75}, "methods_on_its_sign": "they agree"}, {"reaction": "OH(surface) + 1/2 Br₂(g) → Br(surface) + 1/2 O₂(g) + 1/2 H₂(g)", "mean_from_the_starting_surface": {"r²SCAN+rVV10": 1.21, "RPBE": 1.27, "rev-vdW-DF2": 1.32, "HSE06": 1.32}, "methods_on_its_sign": "they agree"}], "the_modified_layer": {"about": "All in r²SCAN+rVV10, as means over each group. For the surface's own atoms, two numbers are the values before and after the modification. Bonds are judged by distance. A back bond joins two of the starting surface's atoms, other than H and terminal groups, and counts as broken once it's 25% longer or another atom has gone into it. ICOHP (more negative for a stronger covalent bond, and not a bond energy) and the bond order ICOBI come from our DFT code's own, still provisional projection, and compare only between bonds of the same elements. Bader's charges are left out where their basins are in doubt. Löwdin's depend on the projection, and show only trends.", "added_atoms": [{"atoms": "1 Br, bonded to 1 Zr", "height_over_those_Å": 2.5, "Bader_charge_e": -0.72, "Löwdin_charge_e": -0.45, "Br–Zr": {"length_Å": 2.78, "ICOHP_eV": -2.81, "ICOBI": 0.5}}], "lowest_and_highest_added_atom_over_the_starting_top_Å": [0.35, 0.35], "mean_distance_to_the_nearest_like_added_atom_Å": {"Br": 11.97}, "the_surface's_atoms": [{"atoms": "1 Zr, bonded to 1 Br of the added atoms", "rise_Å": -0.04, "Bader_charge_e": [2.67, 2.62], "change_of_Löwdin_charge_e": -0.08, "back_bonds_an_atom": {"before": 7.0, "kept": 6.0, "lost_in_the_exchange": 1.0}, "kept_back_bonds": {"to": "O", "length_Å": [2.177, 2.161], "ICOHP_eV": [-3.87, -4.02], "ICOBI": [0.515, 0.535]}}], "broken_back_bonds_in_the_cell": 0}, "levels_eV": {"about": "The edges are the highest filled and lowest empty levels on the mesh, from the vacuum over the top face. The whole slab's are often states of its untreated back, so the upper half's take only levels with a third or more of their weight above about the starting slab's middle, and can jump by 1 eV or more as a level crosses that share. They are a thin slab's, which may be surface states, and aren't the bulk's ionisation energy or electron affinity.", "edges": {"r²SCAN+rVV10": {"before": {"whole_slab": [-6.5, -2.13], "upper_half": [-6.5, -2.13]}, "after": {"whole_slab": [-6.58, -2.53], "upper_half": [-6.58, -2.53]}}, "HSE06": {"before": {"whole_slab": [-7.2, -1.72], "upper_half": [-7.2, -1.72]}, "after": {"whole_slab": [-7.12, -2.13], "upper_half": [-7.12, -2.13]}}}, "rise_of_the_vacuum_level_over_the_held_atoms'_potential": {"r²SCAN+rVV10": 0.39, "RPBE": 0.39, "rev-vdW-DF2": 0.37, "HSE06": 0.4}}, "other_structures": {"others_that_r²SCAN+rVV10_relaxed_to_within_0.01_to_0.2_eV_a_cell": 6, "some_with_other_sites_or_bonds (which needn't be the next lowest)": [{"r²SCAN+rVV10_energy_above_this_one_eV_a_cell": 0.05, "added_atoms": "1 Br bonded to 1 Zr. Broken bonds of the surface's own: 1. New ones: 1."}]}, "structure": {"about": "Relaxed in r²SCAN+rVV10, in Cartesian Å, and without its 79 deepest atoms.", "cell": [[11.97, 0.0, 0.0], [-4.981, 11.115, 0.0], [0.0, 0.0, 30.0]], "added": ["Br 2.43 6.95 12.78"], "others": ["H 1.00 9.36 12.45", "H 1.92 0.21 12.44", "H 8.17 3.90 12.43", "H 0.90 3.18 12.32", "H 7.25 6.85 12.31", "O -2.61 10.58 12.02", "O 8.63 3.15 12.01", "O 0.40 2.59 11.76", "O 6.74 6.26 11.75", "O 1.05 10.01 11.74", "O -2.33 5.47 11.12", "O 3.32 1.81 11.11", "O 4.05 9.15 11.07", "O 4.13 5.31 10.89", "O 6.56 8.91 10.86", "O 5.81 1.54 10.82", "O 9.84 1.52 10.80", "O -1.46 8.93 10.79", "Zr -1.36 3.54 10.79", "O 0.15 5.19 10.78", "Zr -0.66 11.00 10.78", "Zr 5.07 7.27 10.72", "Zr 4.58 3.32 10.39", "Zr 5.28 10.69 10.38", "Zr -1.06 6.98 10.35", "Zr 7.74 2.09 10.34", "Zr -3.50 9.51 10.32", "Zr 2.06 5.78 10.29", "O 0.28 0.19 10.26", "O 6.57 3.91 10.23", "O 0.90 7.59 10.08", "Zr 2.20 9.19 10.07", "Zr 1.53 1.79 10.03", "Zr 7.88 5.48 10.02", "O 8.10 0.05 9.70", "O -3.20 7.46 9.68", "O 2.45 3.78 9.68", "O 3.33 7.35 9.46", "O -2.29 11.09 9.39", "O 8.99 3.66 9.39", "O 0.47 10.30 9.20", "O -0.23 2.83 9.19", "O 6.12 6.58 9.17", "O 4.53 2.90 8.45", "O 5.22 10.30 8.44"]}, "run_times": ["r²SCAN+rVV10 relaxation of the starting surface in our DFT code, with other functionals' single points (126 atoms): 609 s on 16 vCPUs (AMD EPYC).", "r²SCAN+rVV10 relaxations of a gas in our DFT code, with other functionals' single points, 5 runs (2 to 3 atoms): 29 to 800 s each on 8 vCPUs (AMD EPYC).", "r²SCAN+rVV10 relaxations with the treatment undone, in our DFT code (126 atoms): 644 s on 16 vCPUs (Intel Xeon).", "HSE06 single points in our DFT code, from r²SCAN+rVV10's states (126 atoms): 54 s on one H200.", "basin hopping on the learned potentials PET-MAD-XS and PET-MAD-S (1.6), 2 runs (125 atoms): 1,015 to 1,494 s each on 16 vCPUs (AMD EPYC).", "r²SCAN+rVV10 relaxations of a coverage's candidates in our DFT code, with other functionals' single points (125 atoms): 6,188 s on 16 vCPUs (Intel Xeon).", "relaxations with a learned potential, and not DFT, 2 runs (125 atoms): 2 s each on one shared H100.", "a look for atoms to remove, on the learned potential PET-MAD-S (1.6): 3 s on 16 vCPUs (Intel Xeon).", "HSE06 single points in our DFT code, from r²SCAN+rVV10's states (125 atoms): 2,949 s on 32 vCPUs (Intel Xeon)."]}